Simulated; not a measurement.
{"formula": "KLuW2O8", "space_group": "C2/c", "property": "sound speeds, the Debye temperature, and rough estimates of the thermal conductivity", "method": {"name": "Christoffel's equation for sound, starting from the crystal as relaxed in MS2", "program": "VASP 6.6.1", "in_general": "The elastic constants, from strained cells in the ground state's own method, give the speeds and the Debye temperature. Cahill's model gives the conductivity of a glass, and Slack's formula a rough one for the crystal, with no scattering calculated and the anharmonicity guessed from Poisson's ratio. In our test on 51 measured crystals, with r²SCAN's elastic constants, Slack's was typically off by a factor of 2.6, either way. The ground state's own program gives the stresses. Our own scripts fit the elastic constants to them, and apply the published formulas."}, "caution": "Some of these results are doubtful; see the notes after them.", "values": {"longitudinal_sound_speed_of_a_polycrystal_in_km/s": null, "shear_sound_speed_of_a_polycrystal_in_km/s": null, "Debye_mean_of_the_sound_speeds_in_km/s": null, "highest_sound_speed_in_any_direction_in_km/s": null, "lowest_sound_speed_in_any_direction_in_km/s": null, "acoustic_impedance_of_a_polycrystal_in_MRayl": null, "Debye_temperature_from_the_elastic_constants_in_K": null, "least_lattice_thermal_conductivity_at_300_K_by_Cahill's_model_in_W/(m_K)": null, "lattice_thermal_conductivity_at_300_K_by_Slack's_formula_in_W/(m_K)": null}, "structure": {"cell": {"a": 10.609, "b": 10.252, "c": 7.467, "beta": 130.79}, "sites": [["K", "4e", 0, 0.2015, 0.25], ["Lu", "4e", 0, 0.7728, 0.25], ["W", "8f", 0.1975, 0.5002, 0.2345], ["O", "8f", 0.0214, 0.3901, 0.9675], ["O", "8f", 0.1259, 0.0852, 0.6891], ["O", "8f", 0.1918, 0.4247, 0.4458], ["O", "8f", 0.2203, 0.1582, 0.121]], "relaxed_in": "MS2", "starting_structure": "a measured one from the Crystallography Open Database"}, "notes_on_the_results": {"notes": ["Sound, from the elastic constants by VASP's MS2: there are no speeds to give.", "Elastic constants in GPa (atoms relaxed under strains of about 1%, x along a and y in the plane of a and b): C₁₁ = 130, C₁₂ = 54.8, C₁₃ = 78.4, C₂₂ = 180, C₂₃ = 90.9, C₃₃ = 191, C₄₄ = 62.4, C₅₅ = 64.4, C₆₆ = 6.9, C₁₅ = −10.7, C₂₅ = 10.2, C₃₅ = 15.2, C₄₆ = −22.6.", "The crystal is mechanically unstable, and has no moduli: a strain in the proportions ε₄ = 0.4, ε₆ = 1 lowers its energy. That strain's stiffness is so near zero that a small error could reverse this."]}, "run_times": {"this_calculation": ["The learned potential PET-OMat, finite-difference Hessian to precondition DFT's relaxation, 9 runs (24 atoms): 11 to 16 s each on 4 vCPUs (AMD EPYC), summing to 2.1 min.", "VASP, MS2 relaxation in a fixed cell for the elastic constants, 5 runs (24 atoms, 60 k-points): from 15 min (2 steps) to 50 min (4 steps) on 16 vCPUs, summing to 2.8 h.", "VASP, MS2 relaxation in a fixed cell for the elastic constants, 4 runs (24 atoms, 60 k-points): from 26 min (5 steps) to 36 min (6 steps) on 32 vCPUs, summing to 2.0 h.", "Together these used 110 vCPU-hours."]}}